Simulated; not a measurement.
{"formula": "Y2Ni4ZnSi3", "space_group": "P-4m2", "property": "electric field gradients and quadrupole couplings", "method": {"name": "r²SCAN", "program": "our DFT code", "known_error": "In our tests on 74 crystals, 83 quadrupole couplings of various elements lay typically 10% from the measured ones, and within 25% four times in five, though small ones can be far off."}, "notes": ["The gradients are for atoms at rest. Vzz is the tensor's principal value of largest size. A coupling is the size of eQVzz/h, for the isotope's tabulated quadrupole moment Q (Stone, IAEA, INDC(NDS)-0833, 2021). A site's number counts its element's sites in the structure's order."], "caution": "Some of these results are doubtful; see the notes after them.", "structure": {"cell": {"a": 3.971, "c": 9.471}, "sites": [["Y", "2g", 0, 0.5, 0.2484], ["Ni", "1a", 0, 0, 0], ["Ni", "1b", 0.5, 0.5, 0], ["Ni", "2g", 0, 0.5, 0.6338], ["Zn", "1c", 0.5, 0.5, 0.5], ["Si", "1d", 0, 0, 0.5], ["Si", "2g", 0, 0.5, 0.8731]], "relaxed_in": "r²SCAN", "starting_structure": "a calculated one from the Alexandria database"}, "values": {"sites": {"Y": {"Vzz_1e21_V_per_m2": 2.81, "asymmetry": 0.28}, "Ni1": {"Vzz_1e21_V_per_m2": -0.91, "asymmetry": 0.0, "isotope": "61Ni", "quadrupole_coupling_size_MHz": 3.55, "highest_NQR_line_MHz": 1.77}, "Ni2": {"Vzz_1e21_V_per_m2": 0.05, "asymmetry": 0.0, "isotope": "61Ni", "quadrupole_coupling_size_MHz": 0.19, "highest_NQR_line_MHz": 0.095}, "Ni3": {"Vzz_1e21_V_per_m2": -2.32, "asymmetry": 0.55, "isotope": "61Ni", "quadrupole_coupling_size_MHz": 9.08, "highest_NQR_line_MHz": 4.76}, "Zn": {"Vzz_1e21_V_per_m2": -0.35, "asymmetry": 0.0, "Vzz_axis": "along c", "isotope": "67Zn", "quadrupole_coupling_size_MHz": 1.04, "highest_NQR_line_MHz": 0.311}, "Si1": {"Vzz_1e21_V_per_m2": -1.07, "asymmetry": 0.0}, "Si2": {"Vzz_1e21_V_per_m2": 0.32, "asymmetry": 0.5}}}, "ground_state": {"method": "r²SCAN", "program": "our DFT code", "energy_above_hull_meV_per_atom": 0, "magnetic_order": "none"}, "notes_on_the_results": {"notes": ["The gradient at Ni1, Ni2 and Ni3 is less sure than the known error says. In our repeats of gradients over 0.3 × 10²¹ V/m² that passed our other checks, our DFT code's and VASP's sizes differed by over a quarter at 17 of 48 sites of Ni and 12 of 44 of Ir, against 4% of all others.", "At Y, Ni1, Ni2, Ni3, Si1 and Si2, a coarser mesh of k-points may change the gradient by up to a quarter, or by 0.04 × 10²¹ V/m² where it is small."]}, "run_times": {"this_property": ["Our DFT code, r²SCAN single point with electric field gradients (10 atoms, 2,700 k-points): 37 s on 16 vCPUs (AMD EPYC).", "Our DFT code, r²SCAN single point with electric field gradients (10 atoms, 1,280 k-points): 73 s on 4 vCPUs (AMD EPYC).", "Together these used 15 vCPU-minutes."]}}